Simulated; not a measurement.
{"formula": "TaNbSn", "space_group": "I4mm", "property": "relaxed structure and formation energy", "method": {"name": "r²SCAN", "program": "dft", "known_error": "On alloys and other crystals with few anions or none in our tests, it missed measured formation enthalpies by 0.05 eV per atom and volumes by 1.5% on average. Its competing phases and elements may have used any of our builds. Put on one zero, their energies agreed within 0.13 meV per atom in nine of ten, but about one magnetic run in fifty ended in another state."}, "notes": ["A learned potential took the relaxation's first steps, and DFT finished it. No distortion of lower symmetry was looked for, except any that an order of spins or orbitals brings, so the crystal may be unstable against one.", "The values with spin–orbit coupling rest on a further run, with no atom moved. All the others leave it out.", "The hull is built from a list of measured and predicted phases of these elements, in the same method. Most of those were relaxed by a learned potential and then loosely by DFT, which in a few left the potential's cell as it was.", "In our tests the cohesive energies of 22 transition metals missed by 0.4 eV per atom on average, and a compound carries its elements' errors in proportion.", "The states at the Fermi level are averaged over about 0.1 eV.", "The formation energy is relative to bcc Ta, bcc Nb and grey Sn.", "Our list of phases has no other structure of this formula, so none was compared.", "r²SCAN puts grey tin, the reference for Sn, about 0.1 eV per atom too far below white tin, the metal (against the real difference in Mehl et al., arXiv:2010.07168). So a metal's formation energy can be about 0.1 eV too high for each Sn atom, as our fit to measured intermetallics also finds, with a wide scatter. That changes its energy above the hull only where elemental Sn is a competing phase."], "values": {"formation_energy_eV_per_atom": -0.114, "energy_above_hull_meV_per_atom": 34, "cohesive_energy_eV_per_atom": 6.0, "band_gap_eV": 0.0, "states_at_fermi_level_per_eV_per_atom": 0.39, "unenhanced_sommerfeld_coefficient_mJ_per_K2_per_mol_of_atoms": 0.91, "density_g_per_cm3": 11.41, "volume_Å3_per_atom": 19.05, "magnetic_order": "none", "formation_energy_with_spin_orbit_eV_per_atom": -0.117, "band_gap_with_spin_orbit_eV": 0.0, "states_at_fermi_level_with_spin_orbit_per_eV_per_atom": 0.39, "dimensions_of_bonding": 3, "is_polar": true, "nearest_neighbours_Å": {"Ta–Nb": 2.87, "Nb–Sn": 2.96}, "neighbours": {"Ta": "5 Nb (4 at 2.87 and 1 at 3.15 Å), 5 Sn at 2.96 Å and 4 Ta at 3.55 Å", "Nb": "5 Ta (4 at 2.87 and 1 at 3.15 Å), 5 Sn (4 at 2.96 and 1 at 2.97 Å) and 4 Nb at 3.55 Å", "Sn": "5 Nb (4 at 2.96 and 1 at 2.97 Å) and 5 Ta at 2.96 Å"}, "shortest_distances_of_other_pairs_Å": {"Sn–Sn": 3.55}, "lowest_mixture_of_other_formulas": [{"formula": "Nb6Sn5", "space_group": "Immm", "share_of_atoms": 0.524, "formation_energy_eV_per_atom": -0.183, "structure_is_from": "the Materials Project"}, {"formula": "Ta13Sn3", "space_group": "Pmmm", "share_of_atoms": 0.381, "formation_energy_eV_per_atom": -0.091, "structure_is_from": "our own calculations"}, {"formula": "TaNb2Sn", "space_group": "P4_2/mmc", "share_of_atoms": 0.095, "formation_energy_eV_per_atom": -0.183, "structure_is_from": "OQMD"}], "energy_above_that_mixture_meV_per_atom": 34}, "structure": {"cell": {"a": 3.547, "c": 9.087}, "sites": [["Ta", "2a", 0, 0, 0], ["Nb", "2a", 0, 0, 0.3471], ["Sn", "2a", 0, 0, 0.6738]], "relaxed_in": "r²SCAN", "before_relaxation": {"source": "a calculated one from the Alexandria database", "space_group": "I4mm", "cell": {"a": 3.558, "c": 9.156}, "sites": [["Ta", "2a", 0, 0, 0], ["Nb", "2a", 0, 0, 0.3483], ["Sn", "2a", 0, 0, 0.6745]]}}, "notes_on_the_results": {"notes": ["No lower state came from starting with parallel or opposed spins."]}, "run_times": {"relaxation_and_ground_state": ["The learned potential PET-MAD, first guess at the structure, which DFT may not use (3 atoms): 17 s on 4 vCPUs (AMD EPYC).", "r²SCAN single point, 8 runs: from 5 s (3 atoms, 576 k-points, light settings) to 28 s (6 atoms, 288 k-points, spin-polarised, light settings) on 4 vCPUs (AMD EPYC), summing to 91 s.", "r²SCAN relaxation (3 atoms, 800 k-points, 6 steps): 13 s on 4 vCPUs (AMD EPYC).", "r²SCAN relaxation (3 atoms, 4,000 k-points, 6 steps): 10 s on 16 vCPUs (AMD EPYC).", "r²SCAN single point with band energies (3 atoms, 864 k-points, bands at 348 k-points): 16 s on 4 vCPUs (AMD EPYC).", "r²SCAN single point with density of states (3 atoms, 3,087 k-points): 13 s on 4 vCPUs (AMD EPYC).", "r²SCAN+SOC single point with density of states (3 atoms, 3,087 k-points): 18 s on 16 vCPUs (AMD EPYC).", "Together these used 17 vCPU-minutes."]}}